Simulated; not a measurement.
{"formula": "BaCuP", "space_group": "P-6m2", "property": "dielectric response", "method": {"name": "r²SCAN perturbation theory, at 0 K", "program": "dft", "known_error": "In our tests against measurements, in r²SCAN, electronic permittivities over 5, in transition metals' compounds, were typically 16% too high (12 crystals), and static ones under 20 in those compounds were 13% off (10, mostly measured at room temperature)."}, "notes": ["Our six compounds of Cu had electronic permittivities 15 to 38% too high.", "The indices and the reflectance, at normal incidence, hold well below the gap and above the vibrations, and the polarisability is by Clausius and Mossotti's relation. A single permittivity is a mean over directions, and the single index and the reflectance follow from the mean electronic permittivity. The principal indices are listed lowest first, and the birefringence is their spread.", "Tensors have x along a and y in the plane of a and b, and a Born tensor is that of the atom at its site's listed position, with a row for each direction of the field.", "The listed frequencies are harmonic, at Γ and transverse, with each degenerate set given once. Stability away from Γ wasn't calculated.", "The static permittivity is for a cell that keeps its shape, so it leaves out any part from a piezoelectric strain."], "caution": "Some of these results are doubtful; see the notes after them.", "values": {"static_permittivity": 19.1, "electronic_permittivity": 11.3, "ionic_permittivity": 7.71, "refractive_index": 3.37, "principal_refractive_indices": [3.015, 3.532, 3.532], "birefringence": 0.517, "reflectance_below_the_gap": 0.294, "electronic_polarisability_Å3_per_formula_unit": 12.9, "static_permittivity_tensor": [[18.6, 0, 0], [0, 18.6, 0], [0, 0, 20.0]], "electronic_permittivity_tensor": [[12.5, 0, 0], [0, 12.5, 0], [0, 0, 9.09]], "born_charges_e": [{"site": "Ba", "mean": 2.7, "tensor": [[2.23, 0, 0], [0, 2.23, 0], [0, 0, 3.64]]}, {"site": "Cu", "mean": 0.25, "tensor": [[0.74, 0, 0], [0, 0.74, 0], [0, 0, -0.72]]}, {"site": "P", "mean": -2.95, "tensor": [[-2.97, 0, 0], [0, -2.97, 0], [0, 0, -2.93]]}], "infrared_active_frequencies_cm-1": [109, 129, 186, 234], "permittivity_that_each_adds": [1.61, 1.97, 1.65, 2.48], "other_optical_frequencies_cm-1": [], "highest_polar_longitudinal_frequency_cm-1": 268}, "structure": {"cell": {"a": 4.176, "c": 4.614}, "sites": [["Ba", "1a", 0, 0, 0], ["Cu", "1d", "1/3", "2/3", 0.5], ["P", "1f", "2/3", "1/3", 0.5]], "relaxed_in": "r²SCAN", "starting_structure": "a calculated one from the Open Quantum Materials Database"}, "ground_state": {"method": "r²SCAN", "program": "dft", "energy_above_hull_meV_per_atom": 0, "magnetic_order": "none"}, "notes_on_the_results": {"notes": ["The k-mesh may be coarse for the vibrations. It wasn't refined further, since a small error in their forces would change the static permittivity by under 4%.", "The least direct gap is only 0.87 eV in r²SCAN, whose gaps are usually too narrow, so the electronic permittivity and the figures that grow with it may be too large. In our tests r²SCAN's ε∞ was 7% above measurement in GaAs, but 29% in Cu₂O, whose band edge has d states.", "Of the 7.71 that the ions add to the mean permittivity, 2.48 comes from the vibration at 234 cm⁻¹ (kinetic energy 79% P and 20% Cu), 1.97 from that at 129 cm⁻¹ (57% Cu and 38% Ba) and 1.65 from that at 186 cm⁻¹ (82% P and 15% Cu). The lowest vibration that adds 0.1 or more is at 109 cm⁻¹ (53% Cu and 39% Ba), and adds 1.61. The polar vibrations' mean frequency, weighted by what each adds and taken over inverse squares, is 149 cm⁻¹.", "The lowest optical vibration's kinetic energy is 53% Cu and 39% Ba, and the highest one's 79% P and 20% Cu.", "With so narrow a gap the electronic permittivity can be far off.", "The remaining notes are on the crystal's structure and ground state.", "In r²SCAN, a gap as narrow as this crystal's is often half the real one, or less."]}, "run_times": {"this_property": ["r²SCAN DFPT Γ-point phonons, permittivity and Born charges with their ground state (3 atoms, 448 k-points, 3,150-point k-mesh for the density and further k-points of its own for the field's response): 63 s on 4 vCPUs (AMD EPYC)."]}}